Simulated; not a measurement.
{"formula": "Cu2NiSbS4", "space_group": "I-42m", "property": "Bader charges", "method": {"name": "r²SCAN, with Bader's analysis of the density", "program": "our DFT code", "known_error": "In our tests on over 100 crystals, our DFT code's and VASP's mean charges of an element differed by 0.01 e in the median, and by about 0.3 e at most, in perchlorates, where our DFT code's match a calculation with all the electrons."}, "notes": ["A Bader charge is not an oxidation state: in a salt it's usually smaller, and in an alloy it also counts how the atoms share the space.", "Our own script averages the atoms' charges, and gives any maximum of the density on a bond between two like atoms of a non-metal or metalloid to those atoms.", "Electrons between the atoms, as in an electride, count as an atom's unless the density has a maximum there.", "The values leave out spin–orbit coupling.", "The remaining notes are on the crystal's structure and ground state.", "Without a U, r²SCAN can turn an insulating sulfide or selenide with moments into a metal, as r²SCAN did GaV₄S₈ in our tests, though most such metals had no gap in HSE06 either.", "r²SCAN can give a metal moments that are too large, or that the real one lacks, and can choose the wrong order."], "values": {"mean_charges_e": {"Cu": 0.56, "Ni": 0.62, "Sb": 1.32, "S": -0.77}, "mean_basin_volumes_Å3": {"Cu": 13.6, "Ni": 12.8, "Sb": 21.4, "S": 23.1}}, "structure": {"cell": {"a": 5.461, "c": 10.321}, "sites": [["Cu", "4d", 0, 0.5, 0.25], ["Ni", "2a", 0, 0, 0], ["Sb", "2b", 0, 0, 0.5], ["S", "8i", 0.2289, 0.2289, 0.1302]], "relaxed_in": "r²SCAN", "starting_structure": "a calculated one from the Alexandria database"}, "ground_state": {"method": "r²SCAN", "program": "our DFT code", "energy_above_hull_meV_per_atom": 95, "magnetic_order": "antiferromagnetic"}, "run_times": {"this_property": ["Our DFT code, r²SCAN single point with Bader charges (16 atoms, 300 k-points, spin-polarised): 97 s on 16 vCPUs (Intel Xeon)."]}}